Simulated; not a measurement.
{"formula": "Ag2NiGaF7", "space_group": "Imma", "property": "surface energy and band edges", "of": {"face": "(0 1 1)", "terminations": ["F (out of 3 F), with F at 1.25 Å, 2 F at 1.63 Å, AgNi2Ga at 1.89 Å, 2 F at 2.15 Å, F at 2.52 Å, 3 F at 3.81 Å and F at 4.18 Å beneath it as cut", "2 F (out of 3 F), with F at 0.36 Å beneath it as cut"]}, "method": {"name": "r²SCAN+U (U = 2.4 eV on Ni) on a slab, with HSE06 for the band edges that are marked so", "program": "dft", "known_error": "Magnets with a gap are untested, and on ten faces of other crystals ionisation energies were on average 0.8 eV too low in r²SCAN and 0.4 eV off in HSE06, and up to 1.7 and 1.1 too low. No slab in those tests had a U."}, "notes": ["The slab was started in the crystal's magnetic order, and no other was tried at the face.", "The band edges are the crystal's own, and leave out the face's states in the gap, which either side may hold.", "The moments are sizes, for each element's outermost atoms, however deep those lie. Each is within a sphere whose radius is about 0.4 of its atom's shortest bond, so a change in that bond at the face changes the value by that alone.", "The cut shares one plane's atoms unevenly between the two sides, and a face that ends in a whole plane can have very different values.", "The slab's two sides differ, so its energy and stress are their means, and any pair of numbers is in the order of the terminations.", "With a U, the d or f electrons at a face may have several states, and no other was sought.", "The slab is bare and stoichiometric. A learned potential (PET-OMat) chose its cut and starting positions, from which r²SCAN+U relaxed it, with its middle held. A reconstruction may have been missed.", "The remaining notes are on the crystal's structure and ground state.", "In our tests on five chlorides and bromides, the gap in r²SCAN with a U was up to 1.5 eV too narrow. We have tested no fluoride, whose gap may be several eV too narrow.", "r²SCAN+U can choose the wrong magnetic order, or give one to a crystal that really has none."], "values": {"mean_surface_energy_J_per_m2": 0.54, "ionisation_energy_eV": [7.56, 7.27], "electron_affinity_eV": [5.49, 5.2], "ionisation_energy_hse06_eV": [8.66, 8.34], "electron_affinity_hse06_eV": [5.02, 4.69], "empty_surface_states_below_conduction_bottom_eV": 0.12, "mean_tensile_surface_stress_averaged_over_directions_N_per_m": 1.3, "outer_atoms_move_out_from_slab_middle_A": [{"F": -0.12}, {"F": -0.06}], "moment_within_spheres_of_topmost_atoms_μB": [{"Ni": 1.72}, {"Ni": 1.75}], "their_moment_within_spheres_in_the_crystal_μB": [{"Ni": 1.75}, {"Ni": 1.75}]}, "structure": {"cell": {"a": 7.264, "b": 10.22, "c": 7.688}, "sites": [["Ag", "4a", 0, 0, 0], ["Ag", "4c", 0.25, 0.25, 0.25], ["Ni", "4d", 0.25, 0.25, 0.75], ["Ga", "4b", 0, 0, 0.5], ["F", "4e", 0, 0.25, 0.8532], ["F", "8h", 0, 0.0906, 0.2832], ["F", "16j", 0.1892, 0.114, 0.5715]], "relaxed_in": "r²SCAN+U (U = 2.4 eV on Ni)", "starting_structure": "a calculated one from the Materials Cloud three-dimensional crystals database, as copied in the data set Massive Atomic Diversity", "slab": {"atoms": 66, "thickness_A": 18.4, "surface_cell": {"a": 7.26, "b": 7.35, "gamma": 60.4}}}, "ground_state": {"method": "r²SCAN+U", "program": "dft", "energy_above_hull_meV_per_atom": 2, "magnetic_order": "antiferromagnetic"}, "notes_on_the_results": {"notes": ["The cut breaks 8.6 Ag–F (2.37 to 2.45 Å) and 4.3 Ni–F (2.00 Å) bonds per nm², besides 6.5 Ag–F (2.79 to 2.87 Å) contacts, for the two new faces together.", "Another cut of this face gives 0.64 J/m², as the mean of its two sides."]}, "run_times": {"this_property": ["The learned potential PET-OMat, first guess at the structure, which DFT may not use (22 atoms): 10 s on 4 vCPUs (Intel Xeon).", "The learned potential PET-OMat, screening and relaxations of candidate slabs, 5 runs: from 2.3 min (at most 96 atoms, 1 face) to 6.9 min (at most 96 atoms, 11 faces) on 16 vCPUs, summing to 20 min.", "r²SCAN+U single point, 31 runs (spin-polarised): from 13 s (22 atoms, 45 k-points) to 10 min (66 atoms, 64 k-points, cell with vacuum) on 16 vCPUs, summing to 75 min.", "r²SCAN+U single point (22 atoms, 36 k-points, spin-polarised): 28 s on 4 vCPUs (AMD EPYC).", "r²SCAN+U relaxation in a fixed cell, 8 runs (spin-polarised, cell with vacuum): from 69 s (44 atoms, 9 k-points, 6 steps) to 7.8 min (132 atoms, 6 k-points, 6 steps) on 16 vCPUs (AMD EPYC), summing to 26 min.", "r²SCAN+U single point with band energies, 4 runs (spin-polarised, cell with vacuum): from 2.6 min (66 atoms, 9 k-points, bands at 20 k-points) to 9.4 min (132 atoms, 6 k-points, bands at 17 k-points) on 16 vCPUs, summing to 21 min.", "r²SCAN+U single point with band energies (22 atoms, 3×3×3 k-mesh, bands at 1 k-point, spin-polarised): 19 s on 4 vCPUs (AMD EPYC).", "HSE06 single point with band energies (22 atoms, 3×3×3 k-mesh, bands at 2 k-points, spin-polarised): 59 s on 16 vCPUs (AMD EPYC).", "HSE06 single point, 4 runs (spin-polarised, cell with vacuum): from 1.9 min (44 atoms, 4 k-points) to 12 min (66 atoms, 6 k-points) on 16 vCPUs (AMD EPYC), summing to 20 min.", "Together these used 43 vCPU-hours.", "These runs were for 7 cuts of its faces together."]}}